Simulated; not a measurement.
{"formula": "MgHgS2", "space_group": "P3m1", "property": "electric field gradients and quadrupole couplings", "method": {"name": "r²SCAN", "program": "dft", "known_error": "These runs use's own PAW data, which differ from the ground state's."}, "notes": ["The gradients are for atoms at rest. Vzz is the tensor's principal value of largest size. A coupling is the size of eQVzz/h, for the isotope's tabulated quadrupole moment Q (Stone, IAEA, INDC(NDS)-0833, 2021). A site's number counts its element's sites in the structure's order.", "Spin–orbit coupling is left out, which can move the gradients at and beside Hg. In our tests it moved some heavy elements' by next to nothing, and Bi's in Bi₂Se₃ by over half.", "We haven't compared a gradient at Hg with measurement, so the known error doesn't cover it."], "caution": "The crystal's structure or ground state is in some doubt; see the notes after the results.", "values": {"sites": {"Mg": {"Vzz_1e21_V_per_m2": 0.24, "asymmetry": 0.0, "isotope": "25Mg", "quadrupole_coupling_size_MHz": 1.18, "highest_NQR_line_MHz": 0.353}, "Hg": {"Vzz_1e21_V_per_m2": -1.65, "asymmetry": 0.0, "Vzz_axis": "along c (towards a neighbouring S)", "isotope": "201Hg", "quadrupole_coupling_size_MHz": 15.4, "highest_NQR_line_MHz": 7.72}, "S1": {"Vzz_1e21_V_per_m2": -4.44, "asymmetry": 0.0, "isotope": "33S", "quadrupole_coupling_size_MHz": 7.46, "highest_NQR_line_MHz": 3.73}, "S2": {"Vzz_1e21_V_per_m2": 5.68, "asymmetry": 0.0, "isotope": "33S", "quadrupole_coupling_size_MHz": 9.53, "highest_NQR_line_MHz": 4.76}}}, "structure": {"cell": {"a": 4.108, "c": 6.66}, "sites": [["Mg", "1a", 0, 0, 0], ["Hg", "1b", "1/3", "2/3", 0.4892], ["S", "1a", 0, 0, 0.6309], ["S", "1b", "1/3", "2/3", 0.105]], "relaxed_in": "r²SCAN", "starting_structure": "a calculated one from the Open Quantum Materials Database"}, "ground_state": {"method": "r²SCAN", "program": "dft", "energy_above_hull_meV_per_atom": 40, "magnetic_order": "none"}, "notes_on_the_results": {"notes": ["The remaining notes are on the crystal's structure and ground state.", "Another structure of this formula, one from Alexandria in space group Pna2_1, lies 5 meV per atom below the crystal.", "Without spin–orbit coupling, a narrow gap in r²SCAN of a compound of Sb, Te, Hg or Tl can be too wide as well as too narrow."]}, "run_times": {"this_property": ["r²SCAN single point with electric field gradients (4 atoms, 450 k-points): 6 s on 4 vCPUs (Intel Xeon)."]}}